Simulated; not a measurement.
{"formula": "C10H6Cl6N2Zn", "space_group": "P-4b2", "property": "phonon spectrum", "method": {"name": "harmonic phonons by finite displacements in r²SCAN+rVV10", "program": "The DFT code for the forces and phonopy 4.13 for the interpolation, with our own scripts for the force constants and sums", "known_error": "In our tests of r²SCAN on insulators without moments, the highest optical frequency at Γ, without any longitudinal shift, was typically 1.3% from the measured one (91 crystals) and the entropy at 298 K 1.2% (62), with nine in ten within about 6 and 4%, but one soft polar mode was 30% too low."}, "notes": ["The force constants are from frozen waves at 6 distinct wavevectors, on a superlattice that is at least 7 Å across.", "The LO–TO splitting is from Born charges and ε∞ found by perturbation theory with r²SCAN.", "The sums over the modes are given whether or not the crystal survives to each temperature, and leave out anharmonicity and thermal expansion.", "An instability between the calculated wavevectors could be missed, as could a weak one to a uniform strain.", "The Debye temperature is that of a Debye spectrum with the same mean frequency, and can lie far from the usual one, which rests on the sound waves.", "The dispersion's lines are in the reciprocal axes of the conventional cell, and run from Γ up to the wave that doubles the primitive cell. A point with * is interpolated, which is least sure for the lowest branches, and can make a real mode imaginary. At ζ = 0 the longitudinal modes have their shift for that direction. On a superlattice under 10 Å across, a low mode with * can be off by half or more, as one was in our test of HfVGe. Only the lowest and the highest modes are listed, and … stands for the rest.", "The remaining notes are on the crystal's structure and ground state.", "The gap in r²SCAN+rVV10 is typically 20 to 30% too narrow, by our tests."], "caution": "Some of these results are doubtful; see the notes after them.", "structure": {"cell": {"a": 13.631, "c": 3.608}, "sites": [["Zn", "2c", 0, 0.5, 0], ["C", "4g", 0.2429, 0.7429, 0], ["C", "8i", 0.0908, 0.2957, 0.1033], ["C", "8i", 0.1618, 0.2228, 0.1107], ["N", "4g", 0.3873, 0.8873, 0], ["H", "4g", 0.1868, 0.6868, 0], ["H", "8i", 0.0159, 0.2812, 0.1857], ["Cl", "4h", 0.0876, 0.5876, 0.5], ["Cl", "8i", 0.1067, 0.8694, 0.7393]], "relaxed_in": "r²SCAN+rVV10", "starting_structure": "a measured one from the Crystallography Open Database"}, "values": {"has_imaginary_modes": null, "highest_frequency_cm-1": 3205, "optical_frequencies_at_gamma_cm-1": [23, 26, 42, 43, 43, 46, 50, 50, 58, 58, 59, 59, 63, 70, 70, 91, 102, 104, 105, 116, 116, 122, 122, 122, 124, 145, 145, 149, 151, 158, 158, 172, 176, 176, 181, 196, 197, 197, 206, 209, 210, 217, 217, 221, 221, 224, 227, 234, 242, 242, 243, 397, 397, 399, 399, 401, 404, 404, 404, 451, 452, 452, 453, 472, 473, 473, 473, 530, 530, 530, 530, 695, 697, 697, 697, 699, 701, 702, 702, 826, 830, 830, 834, 890, 892, 892, 892, 921, 922, 922, 923, 938, 938, 939, 940, 1040, 1041, 1041, 1045, 1122, 1125, 1125, 1125, 1128, 1128, 1131, 1137, 1192, 1193, 1193, 1196, 1301, 1303, 1303, 1303, 1331, 1332, 1333, 1333, 1438, 1440, 1440, 1444, 1447, 1447, 1448, 1449, 1577, 1579, 1579, 1580, 1597, 1598, 1598, 1599, 3198, 3198, 3198, 3198, 3201, 3201, 3201, 3202, 3204, 3204, 3204, 3205], "frequencies_at_zone_boundary_cm-1": {"X": [16, 16, 27, 27, 39, 39, 41, 41, 44, 44, 53, 53, 57, 57, 60, 60, 67, 67, 99, 99, 103, 103, 116, 116, 122, 122, 124, 124, 145, 145, 151, 151, 158, 158, 176, 176, 180, 180, 196, 196, 202, 202, 210, 210, 219, 219, 221, 221, 226, 226, 237, 237, 244, 244, 397, 397, 400, 400, 403, 403, 404, 404, 452, 452, 453, 453, 472, 472, 473, 473, 530, 530, 530, 530, 696, 696, 697, 697, 699, 699, 703, 703, 828, 828, 833, 833, 891, 891, 892, 892, 921, 921, 923, 923, 938, 938, 940, 940, 1041, 1041, 1044, 1044, 1123, 1123, 1126, 1126, 1130, 1130, 1134, 1134, 1192, 1192, 1195, 1195, 1301, 1301, 1303, 1303, 1332, 1332, 1333, 1333, 1439, 1439, 1443, 1443, 1447, 1447, 1448, 1448, 1578, 1578, 1580, 1580, 1597, 1597, 1599, 1599, 3198, 3198, 3198, 3198, 3201, 3201, 3202, 3202, 3204, 3204, 3205, 3205], "M": [18, 18, 26, 26, 36, 36, 38, 38, 48, 48, 54, 54, 58, 58, 60, 60, 68, 68, 99, 99, 103, 103, 116, 116, 121, 121, 122, 122, 145, 145, 150, 150, 158, 158, 176, 176, 177, 177, 197, 197, 202, 202, 209, 209, 219, 219, 222, 222, 225, 225, 239, 239, 242, 242, 397, 397, 400, 400, 403, 403, 404, 404, 452, 452, 453, 453, 473, 473, 473, 473, 530, 530, 530, 530, 696, 696, 697, 697, 700, 700, 702, 702, 828, 828, 832, 832, 891, 891, 892, 892, 922, 922, 922, 922, 938, 938, 940, 940, 1042, 1042, 1043, 1043, 1123, 1123, 1125, 1125, 1131, 1131, 1134, 1134, 1192, 1192, 1194, 1194, 1302, 1302, 1303, 1303, 1332, 1332, 1333, 1333, 1440, 1440, 1442, 1442, 1447, 1447, 1448, 1448, 1577, 1577, 1579, 1579, 1598, 1598, 1598, 1598, 3198, 3198, 3198, 3198, 3201, 3201, 3201, 3201, 3204, 3204, 3205, 3205], "A": [52, 52, 58, 58, 71, 71, 80, 80, 84, 84, 95, 95, 99, 99, 104, 104, 106, 106, 114, 114, 115, 115, 126, 126, 130, 130, 145, 145, 151, 151, 159, 159, 170, 170, 188, 188, 203, 203, 211, 211, 213, 213, 221, 221, 224, 224, 225, 225, 236, 236, 238, 238, 254, 254, 397, 397, 398, 398, 401, 401, 402, 402, 451, 451, 452, 452, 480, 480, 481, 481, 533, 533, 535, 535, 697, 697, 699, 699, 701, 701, 703, 703, 818, 818, 818, 818, 895, 895, 896, 896, 927, 927, 929, 929, 941, 941, 944, 944, 1038, 1038, 1039, 1039, 1122, 1122, 1123, 1123, 1123, 1123, 1123, 1123, 1189, 1189, 1190, 1190, 1302, 1302, 1303, 1303, 1330, 1330, 1331, 1331, 1440, 1440, 1440, 1440, 1445, 1445, 1446, 1446, 1575, 1575, 1575, 1575, 1596, 1596, 1596, 1596, 3198, 3198, 3198, 3198, 3201, 3201, 3201, 3201, 3202, 3202, 3203, 3203], "R": [52, 52, 58, 58, 72, 72, 78, 78, 85, 85, 94, 94, 98, 98, 103, 103, 108, 108, 114, 114, 116, 116, 124, 124, 130, 130, 145, 145, 151, 151, 159, 159, 170, 170, 188, 188, 203, 203, 213, 213, 216, 216, 218, 218, 223, 223, 224, 224, 236, 236, 239, 239, 254, 254, 397, 397, 398, 398, 401, 401, 402, 402, 451, 451, 452, 452, 479, 479, 482, 482, 534, 534, 534, 534, 697, 697, 699, 699, 701, 701, 703, 703, 818, 818, 818, 818, 895, 895, 896, 896, 927, 927, 929, 929, 941, 941, 944, 944, 1038, 1038, 1039, 1039, 1122, 1122, 1122, 1122, 1123, 1123, 1124, 1124, 1189, 1189, 1190, 1190, 1302, 1302, 1303, 1303, 1330, 1330, 1331, 1331, 1439, 1439, 1440, 1440, 1445, 1445, 1446, 1446, 1575, 1575, 1576, 1576, 1596, 1596, 1596, 1596, 3198, 3198, 3198, 3198, 3201, 3201, 3201, 3201, 3202, 3202, 3202, 3202], "Z": [53, 53, 54, 60, 72, 72, 78, 78, 84, 86, 94, 94, 97, 97, 100, 107, 107, 108, 114, 114, 116, 117, 123, 125, 125, 134, 145, 145, 151, 151, 159, 159, 169, 171, 188, 188, 202, 205, 210, 213, 213, 214, 221, 221, 222, 224, 225, 225, 232, 236, 236, 244, 250, 257, 397, 397, 397, 398, 401, 402, 402, 402, 451, 451, 452, 452, 478, 480, 480, 484, 534, 534, 534, 534, 697, 697, 699, 699, 701, 701, 702, 704, 818, 818, 818, 819, 895, 895, 895, 897, 927, 927, 927, 931, 940, 941, 944, 944, 1038, 1039, 1039, 1040, 1122, 1122, 1123, 1123, 1123, 1123, 1123, 1126, 1189, 1189, 1189, 1189, 1302, 1302, 1302, 1303, 1330, 1330, 1330, 1332, 1439, 1439, 1440, 1440, 1445, 1446, 1446, 1446, 1575, 1575, 1575, 1576, 1596, 1596, 1596, 1596, 3198, 3198, 3198, 3198, 3201, 3201, 3201, 3201, 3202, 3202, 3202, 3202]}, "dispersion_cm-1": {"(ζ, 0, 0)": {"ζ = 0": [0, 0, 0, 23, 26, 42, 43, 43, 46, 50, 50, 58, 59, 59, 59, 63, 70, 70, 91, 102, 104, "…", 3201, 3202, 3204, 3204, 3205, 3205], "ζ = 1/4*": [9, 16, 21, 21, 28, 41, 42, 43, 47, 49, 52, 55, 56, 59, 59, "…", 3201, 3202, 3204, 3204, 3205, 3205], "ζ = 1/2": [16, 16, 27, 27, 39, 39, 41, 41, 44, 44, 53, 53, 57, 57, 60, 60, 67, 67, 99, 99, 103, 103, 116, 116, 122, 122, 124, 124, 145, 145, "…", 3198, 3198, 3198, 3198, 3201, 3201, 3202, 3202, 3204, 3204, 3205, 3205]}, "(ζ, ζ, 0)": {"ζ = 0": [0, 0, 0, 23, 26, 42, 43, 43, 46, 50, 50, 58, 59, 59, 59, 63, 70, 70, 91, 102, 104, "…", 3201, 3202, 3204, 3204, 3205, 3205], "ζ = 1/4*": [12, 15, 20, 30, 32, 39, 40, 43, 43, 51, 52, 54, 54, 58, 60, "…", 3201, 3201, 3204, 3204, 3205, 3205], "ζ = 1/2": [18, 18, 26, 26, 36, 36, 38, 38, 48, 48, 55, 55, 58, 58, 60, 60, 68, 68, 99, 99, 103, 103, 116, 116, 121, 121, 122, 122, 145, 145, "…", 3198, 3198, 3201, 3201, 3201, 3201, 3204, 3204, 3205, 3205]}, "(0, 0, ζ)": {"ζ = 0": [0, 0, 0, 23, 26, 42, 43, 43, 46, 50, 50, 58, 59, 59, 59, 63, 70, 70, 91, 102, 104, "…", 3201, 3201, 3201, 3202, 3204, 3204, 3204, 3205], "ζ = 1/4*": [35, 35, 44, 52, 57, 57, 63, 63, 74, 79, 80, 82, 82, 83, 90, 91, 92, 92, 99, 100, "…", 3198, 3198, 3198, 3198, 3201, 3201, 3201, 3201, 3203, 3203, 3203, 3203], "ζ = 1/2": [53, 53, 54, 60, 72, 72, 79, 79, 84, 86, 94, 94, 97, 97, 100, 107, 107, 108, 114, 114, 116, "…", 3198, 3201, 3201, 3201, 3201, 3202, 3202, 3202, 3202]}}, "density_of_states": {"bin_width_cm-1": 200, "percent_of_modes": [26, 13, 11, 5, 11, 11, 5, 11, 0, 0, 0, 0, 0, 0, 0, 3, 5]}, "mean_frequency_cm-1": 852, "mean_frequency_by_element_cm-1": {"Zn": 138, "C": 852, "N": 735, "H": 1670, "Cl": 192}, "debye_temperature_of_the_mean_frequency_K": 1634, "widest_gap_cm-1": 1599, "branch_groups": [{"branches": 54, "range_cm-1": [0, 257], "kinetic_energy_percent": {"Cl": 56, "C": 25, "Zn": 11}}, {"branches": 8, "range_cm-1": [397, 405], "kinetic_energy_percent": {"Cl": 43, "C": 41}}, {"branches": 4, "range_cm-1": [451, 453], "kinetic_energy_percent": {"C": 46, "Cl": 40}}, {"branches": 4, "range_cm-1": [472, 484], "kinetic_energy_percent": {"C": 48, "N": 36, "H": 14}}, {"branches": 4, "range_cm-1": [530, 535], "kinetic_energy_percent": {"C": 86, "H": 12}}, {"branches": 8, "range_cm-1": [695, 704], "kinetic_energy_percent": {"C": 43, "N": 36, "H": 18}}, {"branches": 4, "range_cm-1": [818, 834], "kinetic_energy_percent": {"C": 86, "Cl": 12}}, {"branches": 4, "range_cm-1": [890, 897], "kinetic_energy_percent": {"H": 59, "C": 40}}, {"branches": 4, "range_cm-1": [921, 931], "kinetic_energy_percent": {"H": 74, "C": 26}}, {"branches": 4, "range_cm-1": [938, 944], "kinetic_energy_percent": {"H": 68, "C": 32}}, {"branches": 4, "range_cm-1": [1038, 1045], "kinetic_energy_percent": {"C": 81, "H": 10}}, {"branches": 8, "range_cm-1": [1121, 1137], "kinetic_energy_percent": {"C": 56, "H": 32, "N": 11}}, {"branches": 4, "range_cm-1": [1189, 1196], "kinetic_energy_percent": {"H": 50, "C": 48}}, {"branches": 4, "range_cm-1": [1301, 1303], "kinetic_energy_percent": {"C": 47, "H": 40, "N": 13}}, {"branches": 4, "range_cm-1": [1330, 1333], "kinetic_energy_percent": {"C": 48, "H": 41, "N": 11}}, {"branches": 8, "range_cm-1": [1438, 1449], "kinetic_energy_percent": {"C": 51, "H": 36, "N": 13}}, {"branches": 4, "range_cm-1": [1575, 1580], "kinetic_energy_percent": {"C": 78, "N": 13}}, {"branches": 4, "range_cm-1": [1596, 1599], "kinetic_energy_percent": {"C": 84, "H": 10}}, {"branches": 12, "range_cm-1": [3198, 3205], "kinetic_energy_percent": {"H": 92}}], "zero_point_energy_meV_per_atom": 158.4, "vibrational_free_energy_meV_per_atom": {"50 K": 158, "100 K": 156, "200 K": 147, "298 K": 134, "600 K": 67, "1000 K": -65}, "vibrational_entropy_J_per_K_mol_atoms": {"50 K": 2.1, "100 K": 5.5, "200 K": 11.2, "298 K": 15.7, "600 K": 26.4, "1000 K": 36.4}, "isochoric_heat_capacity_J_per_K_mol_atoms": {"50 K": 3.4, "100 K": 6.5, "200 K": 10.1, "298 K": 12.6, "600 K": 17.9, "1000 K": 21.1}, "isochoric_specific_heat_at_298_K_J_per_g_K": 0.73, "mean_on_site_force_constant_N_per_m": {"Zn": 88, "C": 753, "N": 630, "H": 232, "Cl": 129}, "rms_displacement_along_one_axis_at_298_K_Å": null, "rms_displacement_along_one_axis_at_0_K_Å": null, "rms_displacement_by_axis_at_298_K_Å": null}, "ground_state": {"method": "r²SCAN+rVV10", "program": "dft", "energy_above_hull_meV_per_atom": 228, "magnetic_order": "none"}, "notes_on_the_results": {"notes": ["The mode of 16 cm⁻¹ at X is within the calculation's noise of zero, and so might be imaginary.", "The optical frequencies at Γ are without the shift of the longitudinal modes, which takes none above the highest.", "The zone's boundary is listed only where a wave doubles the cell. The softest mode there has 47% of its kinetic energy on Cl, 22% on C and 22% on Zn, and moves the atoms mostly along c.", "A mode at Γ or on the zone's boundary is too soft, beside the calculation's noise, to be sure of its frequency or that it's real, so the displacements are unsettled and may be far off, and the sums at 50 to 200 K are less sure than the rest."]}, "run_times": {"this_property": ["r²SCAN+rVV10 single point, 180 runs: from 9 s (50 atoms, 32 k-points) to 83 s (100 atoms, 16 k-points) on 16 vCPUs, summing to 1.7 h.", "r²SCAN DFPT permittivity and Born charges with their ground state (50 atoms, 16 k-points, further k-points of its own for the field's response): 29 s on 16 vCPUs (Intel Xeon).", "phonopy, phonon spectrum and thermal properties from given force constants (50 atoms): 19 s on 4 vCPUs (Intel Xeon).", "phonopy, phonon density of states from given force constants (50 atoms): 3 s on 4 vCPUs (Intel Xeon).", "phonopy, phonon dispersion from given force constants (50 atoms): 3 s on 4 vCPUs (AMD EPYC).", "Together these used 27 vCPU-hours."]}}